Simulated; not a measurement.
{"formula": "CaBiO2Cl", "space_group": "P2_1/m", "property": "band gap", "method": {"name": "HSE06, without phonons or spin–orbit coupling, but for the values that name the coupling", "program": "dft", "known_error": "In our tests on 56 compounds of Tl, Pb or Bi, HSE06 without spin–orbit coupling missed the measured gap by 0.5 eV on average, and was usually too wide."}, "notes": ["HSE06's band edges were sought on its k-mesh, at points where the ground state's bands lie at or near their edges, and where its own levels pointed to a narrower gap. So a place that symmetry doesn't fix is usually taken from those bands, and is only rough.", "The change that spin–orbit coupling makes to the gap is from HSE06 made self-consistent with it.", "In our tests on 16 gaps under 4 eV, HSE06 with the coupling was 0.2 eV narrower than measured on average, and it can be 1 eV narrower in an ionic crystal.", "Coordinates of k are in the reciprocal axes of the conventional cell."], "values": {"band_gap_eV": 4.64, "gap_type": "indirect", "valence_top_at": "near k = (0.16, 0, 0.26)", "conduction_bottom_at": "near k = (0.5, 0.37, −0.5)", "least_direct_gap_eV": 4.94, "least_direct_gap_at": "near k = (0.1, 0, 0.15)", "band_gap_with_spin_orbit_eV": 4.38, "least_direct_gap_with_spin_orbit_eV": 4.74}, "structure": {"cell": {"a": 6.432, "b": 4.106, "c": 7.758, "beta": 104.89}, "sites": [["Ca", "2e", 0.1727, 0.25, 0.4219], ["Bi", "2e", 0.1769, 0.25, 0.9076], ["O", "2e", 0.9725, 0.25, 0.098], ["O", "2e", 0.9906, 0.25, 0.6454], ["Cl", "2e", 0.5593, 0.25, 0.3187]], "relaxed_in": "r²SCAN", "starting_structure": "a calculated one from the Materials Project"}, "ground_state": {"method": "r²SCAN", "program": "dft", "energy_above_hull_meV_per_atom": 0, "band_gap_eV": 4.0, "band_gap_with_spin_orbit_eV": 3.73, "magnetic_order": "none"}, "run_times": {"this_property": ["HSE06 single point with band energies, 2 runs (10 atoms): 13 s (24 k-points, bands at 4 k-points) and 23 s (45 k-points, bands at 10 k-points) on 16 vCPUs (AMD EPYC).", "HSE06+SOC single point with band energies (10 atoms, 24 k-points, bands at 4 k-points): 92 s on 16 vCPUs (AMD EPYC).", "Together these used 34 vCPU-minutes."]}}